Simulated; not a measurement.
{"formula": "Ba5In2Bi", "space_group": "I4/mcm", "property": "relaxed structure and formation energy", "method": {"name": "r²SCAN", "program": "dft", "known_error": "On alloys and other crystals with few anions or none in our tests, it missed measured formation enthalpies by 0.05 eV per atom and volumes by 1.5% on average. Its competing phases and elements may have used any of our builds. Put on one zero, their energies agreed within 0.13 meV per atom in nine of ten, but about one magnetic run in fifty ended in another state."}, "notes": ["A learned potential took the relaxation's first steps, and DFT finished it. No distortion of lower symmetry was looked for, except any that an order of spins or orbitals brings, so the crystal may be unstable against one.", "The values with spin–orbit coupling rest on a further run, with no atom moved and the spins started along c. All the others leave it out.", "The hull is built from a list of measured and predicted phases of these elements, in the same method. Most of those were relaxed by a learned potential and then loosely by DFT, which in a few left the potential's cell as it was.", "Without spin–orbit coupling, which lowers free atoms of Tl, Pb, Bi and Po, the cohesive energy is too high.", "The states at the Fermi level are averaged over about 0.1 eV.", "A label such as Ba1 counts that element's sites, in the structure's order.", "The formation energy is relative to bcc Ba, tetragonal In and rhombohedral Bi.", "Our list of phases has no other structure of this formula, so none was compared."], "caution": "Some of these results are doubtful; see the notes after them.", "values": {"formation_energy_eV_per_atom": -0.691, "energy_above_hull_meV_per_atom": 7, "cohesive_energy_eV_per_atom": 2.85, "band_gap_eV": 0.0, "states_at_fermi_level_per_eV_per_atom": 0.52, "unenhanced_sommerfeld_coefficient_mJ_per_K2_per_mol_of_atoms": 1.22, "density_g_per_cm3": 5.24, "volume_Å3_per_atom": 44.56, "magnetic_order": "ferromagnetic", "kind_of_order_is_decided_in_this_method": false, "net_moment_μB_per_formula_unit": 2.18, "formation_energy_with_spin_orbit_eV_per_atom": -0.686, "band_gap_with_spin_orbit_eV": 0.0, "states_at_fermi_level_with_spin_orbit_per_eV_per_atom": 0.52, "dimensions_of_bonding": 3, "is_polar": false, "nearest_neighbours_Å": {"In–In": 2.92, "Ba–In": 3.64, "Ba–Bi": 3.84}, "neighbours": {"Ba1": "4 In at 3.76 Å, 2 Bi at 4.12 Å and 8 Ba at 4.18 Å", "Ba2": "3 In (2 at 3.64 and 1 at 3.67 Å), 2 Bi at 3.84 Å and 11 Ba at 3.96 to 4.85 Å", "In": "1 In at 2.92 Å and 8 Ba (4 at 3.64, 2 at 3.67 and 2 at 3.76 Å)", "Bi": "10 Ba (8 at 3.84 and 2 at 4.12 Å)"}, "lowest_mixture_of_other_formulas": [{"formula": "Ba28In11", "space_group": "Imm2", "share_of_atoms": 0.382, "formation_energy_eV_per_atom": -0.395, "structure_is_by_analogy": true}, {"formula": "Ba5Bi3", "space_group": "P6_3/mcm", "share_of_atoms": 0.333, "formation_energy_eV_per_atom": -1.145, "structure_is_from": "the Materials Project"}, {"formula": "BaIn", "space_group": "Cmcm", "share_of_atoms": 0.284, "formation_energy_eV_per_atom": -0.579, "structure_is_from": "the Materials Project"}], "energy_above_that_mixture_meV_per_atom": 7}, "structure": {"cell": {"a": 9.303, "c": 16.476}, "sites": [["Ba", "4c", 0, 0, 0], ["Ba", "16l", 0.1768, 0.6768, 0.1451], ["In", "8h", 0.3889, 0.8889, 0], ["Bi", "4a", 0, 0, 0.25]], "relaxed_in": "r²SCAN", "before_relaxation": {"source": "a calculated one from the Alexandria database", "space_group": "I4/mcm", "cell": {"a": 9.122, "c": 17.288}, "sites": [["Ba", "4c", 0, 0, 0], ["Ba", "16l", 0.1728, 0.6728, 0.1465], ["In", "8h", 0.3837, 0.8837, 0], ["Bi", "4a", 0, 0, 0.25]]}}, "notes_on_the_results": {"notes": ["The relaxed crystal is itself among the listed phases, one from Alexandria.", "The magnetic order is undecided, since the lowest states are too close to rank with confidence. DFT often gives a metal weak moments that the real one lacks, so this one's may not be real."]}, "run_times": {"relaxation_and_ground_state": ["The learned potential PET-MAD, first guess at the structure, which DFT may not use (16 atoms): 14 s on 4 vCPUs (AMD EPYC).", "r²SCAN single point, 2 runs (16 atoms): 14 s (75 k-points, light settings) and 23 s (16 k-points, spin-polarised) on 4 vCPUs (AMD EPYC).", "r²SCAN single point, 7 runs (16 atoms, 75 k-points, spin-polarised, light settings): 13 to 92 s each on 16 vCPUs, summing to 4.7 min.", "r²SCAN relaxation, 4 runs (16 atoms): from 22 s (147 k-points, 5 steps) to 38 s (75 k-points, spin-polarised, 6 steps) on 16 vCPUs (AMD EPYC), summing to 2.0 min.", "r²SCAN single point with band energies (16 atoms, 147 k-points, bands at 38 k-points, spin-polarised): 46 s on 16 vCPUs (AMD EPYC).", "r²SCAN single point with density of states (16 atoms, 32 k-points, 256-point k-mesh for the density of states, spin-polarised): 25 s on 16 vCPUs (AMD EPYC).", "r²SCAN+SOC single point with density of states (16 atoms, 32 k-points, 256-point k-mesh for the density of states): 68 s on 16 vCPUs (AMD EPYC).", "Together these used 2.5 vCPU-hours."]}}